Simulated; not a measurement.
{"formula": "MnS2", "space_group": "Pa-3", "property": "the elastic constants, and the bulk, shear and Young's moduli", "method": {"name": "small strains, starting from the crystal as relaxed in PBE+D3", "program": "our DFT code", "run_in": "PBE+D3", "as_run": ["Our DFT code strained the relaxed crystal, in PBE+D3."], "in_general": "The cell is strained slightly along each independent direction, its atoms are relaxed, and the elastic constants are read from the stresses, in the ground state's own method and magnetic order. The moduli are Hill's means for a dense polycrystal at 0 K. They say how a perfect crystal gives at first, and nothing of when it yields or breaks. Our DFT code, VASP or ABINIT gives the forces and stresses, and our own scripts fit the constants to them. Outside our DFT code they also relax the atoms, and they correct VASP's stress for its cutoff.", "caveats": ["The ground state's runs didn't search the filling of the open d or f shell, so a state of lower energy, perhaps with a gap, may have been missed."]}, "notes": ["Our DFT code strained the relaxed crystal, in PBE+D3."], "values": {"bulk_modulus_in_GPa": 153, "shear_modulus_in_GPa": 111, "Young's_modulus_in_GPa": 268}, "structure": {"cell": {"a": 5.463}, "sites": [["Mn", "4a", 0, 0, 0], ["S", "8c", 0.3812, 0.3812, 0.3812]], "relaxed_in": "PBE+D3", "starting_structure": "a measured one from the Crystallography Open Database"}, "notes_on_the_results": {"notes": ["Elastic constants in GPa (atoms relaxed under strains of about 2%): C₁₁ = 377, C₁₂ = 40.8, C₄₄ = 83.2.", "A polycrystal, by Hill's mean: bulk modulus 153 GPa, shear modulus 111 GPa, Young's modulus 268 GPa, Poisson's ratio 0.21."]}, "run_times": {"this_calculation": ["Our DFT code, PBE+D3 relaxation in a fixed cell for the elastic constants, 3 runs (12 atoms, 13×13×13 k-mesh, spin-polarised): from 16 s (3 steps) to 5.0 min (5 steps) on 16 vCPUs, summing to 9.8 min."]}}